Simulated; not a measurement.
{"formula": "W2Ni6Ru", "space_group": "C2/m", "property": "orbital make-up of the electronic states", "method": {"name": "r²SCAN, with Löwdin's projections of the states", "program": "our DFT code", "known_error": "In our tests on 61 crystals, our DFT code and VASP agreed within 0.05 eV on a centre and 1 point on a share nine times in ten, but another choice of orbitals often changes a share by 10 to 60% of itself, and typically moves a centre by 0.1 eV, or by 0.3 for an early metal's d and 0.7 for a metal's p."}, "notes": ["Our DFT code projects the states on free atoms' orbitals, made orthogonal by Löwdin's method, and our own script averages over energy, so counts and shares are approximate.", "A shell's centre is the mean energy of the middle 80% of its filled states, over all its element's atoms, and its marks are the means around their 10% and 90% points. Its count includes its share of the bonds, so a formally empty shell has one too.", "Energies are from the Fermi level, and states are counted down to −12 eV, or −17 for W 5d. A shell may have gaps between its marks, so its centre is a mean and needn't be a level. Weight in a distant band can pull a mark far out, and the centre too.", "Densities of states are of both spins, and are converged to about 5%, except beside narrow peaks and in dips. Those at the Fermi level are averaged over about 0.1 eV, so beside a steep edge they take in its tail.", "The rest of the states lies in shells that aren't named, such as most elements' outer s, or in no orbital, as between the atoms. Most metals' empty p shells aren't projected on, so their neighbours' counts and shares take in part of that weight.", "These states are calculated without spin–orbit coupling, which would split W 5d."], "values": {"filled_shells": {"W 5d": {"electrons_per_atom": 5.0, "centre_eV": -3.63, "lower_mark_eV": -5.7, "upper_mark_eV": -1.0}, "Ni 3d": {"electrons_per_atom": 8.8, "centre_eV": -2.16, "lower_mark_eV": -4.1, "upper_mark_eV": -0.7}, "Ru 4d": {"electrons_per_atom": 7.4, "centre_eV": -3.46, "lower_mark_eV": -5.7, "upper_mark_eV": -0.8}}, "states_at_the_fermi_level_per_eV_per_atom": 0.75, "mean_states_per_eV_per_atom_in_ranges_from_the_fermi_level": {"−1.5 to 0 eV": 1.49, "−0.3 to 0 eV": 0.86, "0 to 0.3 eV": 0.79, "0 to 1.5 eV": 0.65}, "shares_at_the_fermi_level_percent": {"Ni 3d": 62, "W 5d": 20, "Ru 4d": 9, "the rest": 8}, "states_at_the_fermi_level_per_eV_per_atom_of_its_element": {"W 5d": 0.67, "Ni 3d": 0.7, "Ru 4d": 0.62}}, "structure": {"cell": {"a": 10.818, "b": 3.628, "c": 5.777, "beta": 108.2}, "sites": [["W", "4i", 0.4385, 0, 0.6731], ["Ni", "4i", 0.1111, 0, 0.6653], ["Ni", "4i", 0.225, 0, 0.3378], ["Ni", "4i", 0.3298, 0, 0.0013], ["Ru", "2a", 0, 0, 0]], "relaxed_in": "r²SCAN", "starting_structure": "a calculated one from the Alexandria database"}, "ground_state": {"method": "r²SCAN", "program": "our DFT code", "energy_above_hull_meV_per_atom": 80, "magnetic_order": "none"}, "notes_on_the_results": {"notes": ["Within 1.5 eV of the Fermi level the density of states, per eV and atom and averaged over about 0.1 eV, is highest (2.00) at −1.35 eV. Within 1.5 eV of the Fermi level it is lowest (0.37) at +1.10 eV."]}, "run_times": {"this_property": ["Our DFT code, r²SCAN single point with density of states (9 atoms, 700 k-points, 4,332-point k-mesh for the density of states): 44 s on 16 vCPUs (AMD EPYC)."]}}